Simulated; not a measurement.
{"series": "A molecule parts over two of the surface's atoms (the etchant: HX; the proton's relay: none; the surface: bare In₀.₅Ga₀.₅As(110); the earlier steps: 1 × HX on one As; the atoms to which its halves are drawn: Ga and AsH)", "what_changes": "the halogen X", "about": "These values are gathered from the members' own records, and the series may have further members that aren't given here. A pair of members is compared in the methods that have both. The methods disagree on it if two put it in opposite orders, each by more than any stated margin, and it's otherwise too close to tell if one is within that margin. Signs are counted likewise. A percentage is null where the mean size is within the margin. Agreement between methods doesn't show that they're right.", "quantities": [{"quantity": "the barrier from the lowest earlier minimum on the surface to the saddle, in eV"}, {"quantity": "the largest rise on the whole way from the reactants to the products, any desorption included, in eV"}, {"quantity": "the saddle's energy from the gas, in eV", "methods_and_checks": ["Plane-wave PAW DFT on slabs in VASP 6.6.1, with no zero-point terms. A learned potential proposed the structures, r²SCAN+rVV10 converged them, and any other method is a single point on those. This sort of step hasn't been checked against measurements. Where 17 saddles from the same search were set against experiments, mostly for small molecules on silicon and metals, r²SCAN+rVV10's energy from the gas was off by 0.38 eV on average (70% of their mean size), and too low in 16. These checks, and any counts of repeated searches, are from calculations in our DFT code, another code. The quickest 26 of 28 steps that were searched afresh in both codes had the same sort of outcome, though in one a search found only a part of the path. Their r²SCAN+rVV10 barriers and other energies differed by a mean 0.018 eV (under 2%), and by at most 0.05 eV but for two reaction energies (0.13 and 0.28 eV), whose searches probably found different products. The other 2 weren't compared. RPBE has no dispersion term, so can put a state that dispersion binds, as it does a large adsorbed molecule, far too high. The methods' agreement is therefore also counted without it."], "agreement": {"margin": 0.03, "all methods but RPBE": {"on_each_pair's_order": {"agree": 2, "disagree": 0, "too_close_to_tell": 1}}, "all methods": {"on_each_pair's_order": {"agree": 1, "disagree": 0, "too_close_to_tell": 2}}, "HSE06-D3(BJ) against r²SCAN+rVV10": {"on_each_pair's_order": {"agree": 2, "disagree": 0, "too_close_to_tell": 1}, "mean_difference": 0.0733, "mean_absolute_difference_as_percent_of_the_mean_size": 41.5}, "rev-vdW-DF2 against r²SCAN+rVV10": {"on_each_pair's_order": {"agree": 2, "disagree": 0, "too_close_to_tell": 1}, "mean_difference": 0.0133, "mean_absolute_difference_as_percent_of_the_mean_size": 15.1}, "RPBE against r²SCAN+rVV10": {"on_each_pair's_order": {"agree": 1, "disagree": 0, "too_close_to_tell": 2}, "mean_difference": 0.467, "mean_absolute_difference_as_percent_of_the_mean_size": 264.2}}}, {"quantity": "the adsorption energy, in eV"}, {"quantity": "the reaction energy, in eV", "methods_and_checks": ["Plane-wave PAW DFT on slabs in VASP 6.6.1, with no zero-point terms. A learned potential proposed the structures, r²SCAN+rVV10 converged them, and any other method is a single point on those. This sort of step hasn't been checked against measurements. Where 17 saddles from the same search were set against experiments, mostly for small molecules on silicon and metals, r²SCAN+rVV10's energy from the gas was off by 0.38 eV on average (70% of their mean size), and too low in 16. These checks, and any counts of repeated searches, are from calculations in our DFT code, another code. The quickest 26 of 28 steps that were searched afresh in both codes had the same sort of outcome, though in one a search found only a part of the path. Their r²SCAN+rVV10 barriers and other energies differed by a mean 0.018 eV (under 2%), and by at most 0.05 eV but for two reaction energies (0.13 and 0.28 eV), whose searches probably found different products. The other 2 weren't compared. RPBE has no dispersion term, so can put a state that dispersion binds, as it does a large adsorbed molecule, far too high. The methods' agreement is therefore also counted without it."], "agreement": {"margin": 0.03, "all methods but RPBE": {"on_each_pair's_order": {"agree": 2, "disagree": 1}}, "all methods": {"on_each_pair's_order": {"agree": 1, "disagree": 2}}, "HSE06-D3(BJ) against r²SCAN+rVV10": {"on_each_pair's_order": {"agree": 2, "disagree": 1}, "mean_difference": 0.187, "mean_absolute_difference_as_percent_of_the_mean_size": 24.3}, "rev-vdW-DF2 against r²SCAN+rVV10": {"on_each_pair's_order": {"agree": 2, "disagree": 1}, "mean_difference": 0.0833, "mean_absolute_difference_as_percent_of_the_mean_size": 10.9}, "RPBE against r²SCAN+rVV10": {"on_each_pair's_order": {"agree": 1, "disagree": 2}, "mean_difference": 0.497, "mean_absolute_difference_as_percent_of_the_mean_size": 64.8}}}]}